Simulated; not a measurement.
{"formula": "Ti3Si", "space_group": "I4/mmm", "property": "relaxed structure and formation energy", "method": {"name": "r²SCAN", "program": "dft", "known_error": "On alloys and other crystals with few anions or none in our tests, it missed measured formation enthalpies by 0.05 eV per atom and volumes by 1.5% on average. Its competing phases and elements may have used any of our builds. Put on one zero, their energies agreed within 0.13 meV per atom in nine of ten, but about one magnetic run in fifty ended in another state."}, "notes": ["A learned potential took the relaxation's first steps, and DFT finished it. No distortion of lower symmetry was looked for, except any that an order of spins or orbitals brings, so the crystal may be unstable against one.", "The hull is built from a list of measured and predicted phases of these elements, in the same method. Most of those were relaxed by a learned potential and then loosely by DFT, which in a few left the potential's cell as it was.", "In our tests the cohesive energies of 22 transition metals missed by 0.4 eV per atom on average, and a compound carries its elements' errors in proportion.", "The states at the Fermi level are averaged over about 0.1 eV.", "A label such as Ti1 counts that element's sites, in the structure's order.", "The formation energy is relative to ω-Ti (lower in r²SCAN than its usual form) and diamond Si."], "values": {"formation_energy_eV_per_atom": -0.436, "energy_above_hull_meV_per_atom": 100, "cohesive_energy_eV_per_atom": 5.12, "band_gap_eV": 0.0, "states_at_fermi_level_per_eV_per_atom": 0.72, "unenhanced_sommerfeld_coefficient_mJ_per_K2_per_mol_of_atoms": 1.7, "density_g_per_cm3": 4.56, "volume_Å3_per_atom": 15.62, "magnetic_order": "none", "dimensions_of_bonding": 3, "is_polar": false, "nearest_neighbours_Å": {"Ti–Si": 2.72, "Ti–Ti": 2.72}, "neighbours": {"Ti1": "4 Si at 2.72 Å and 8 Ti at 2.86 Å [cuboctahedron]", "Ti2": "8 Ti (4 at 2.72 and 4 at 2.86 Å) and 4 Si at 2.86 Å [cuboctahedron]", "Si": "12 Ti (4 at 2.72 and 8 at 2.86 Å) [cuboctahedron]"}, "shortest_distances_of_other_pairs_Å": {"Si–Si": 3.84}, "lowest_mixture_of_other_formulas": [{"formula": "Ti2Si", "space_group": "I4/mcm", "share_of_atoms": 0.75, "formation_energy_eV_per_atom": -0.714, "structure_is_by_analogy": true}, {"formula": "Ti", "share_of_atoms": 0.25}], "energy_above_that_mixture_meV_per_atom": 100}, "structure": {"cell": {"a": 3.84, "c": 8.476}, "sites": [["Ti", "2a", 0, 0, 0], ["Ti", "4d", 0, 0.5, 0.25], ["Si", "2b", 0, 0, 0.5]], "relaxed_in": "r²SCAN", "before_relaxation": {"source": "a calculated one from the Open Quantum Materials Database", "space_group": "I4/mmm", "cell": {"a": 3.83, "c": 8.482}, "sites": [["Ti", "2a", 0, 0, 0], ["Ti", "4d", 0, 0.5, 0.25], ["Si", "2b", 0, 0, 0.5]]}}, "notes_on_the_results": {"notes": ["Another structure of this formula, one from the Materials Project in space group P4_2/n, lies 91 meV per atom below the crystal. That structure has a formation energy of −0.527 eV per atom and 16.4 Å³ per atom, and is listed with 32 atoms in its primitive cell. On its own mesh of k-points, that structure's gap is zero in r²SCAN. The Materials Project or the COD lists a sample in that space group.", "Weak moments appear on a coarse mesh of k-points, but not on the finest."]}, "run_times": {"relaxation_and_ground_state": ["The learned potential PET-MAD, first guess at the structure, which DFT may not use (4 atoms): 13 s on 4 vCPUs (AMD EPYC).", "r²SCAN single point, 6 runs: from 4 s (4 atoms, 600 k-points, light settings) to 46 s (8 atoms, 300 k-points, spin-polarised, light settings) on 4 vCPUs, summing to 82 s.", "r²SCAN single point (8 atoms, 300 k-points, spin-polarised, light settings): 15 s on 16 vCPUs (AMD EPYC).", "r²SCAN relaxation (4 atoms, 600 k-points, spin-polarised, 5 steps): 12 s on 4 vCPUs (AMD EPYC).", "r²SCAN relaxation, 3 runs (4 atoms, 3,456 k-points, 4 steps): from 6 s to 12 s (spin-polarised) on 16 vCPUs (AMD EPYC), summing to 30 s.", "r²SCAN single point with band energies (4 atoms, 800 k-points, bands at 278 k-points): 9 s on 4 vCPUs (Intel Xeon).", "Together these used 20 vCPU-minutes."]}}